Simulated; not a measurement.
{"formula": "K3Mg2CdCl9", "space_group": "P-3m1", "property": "orbital make-up of the electronic states", "method": {"name": "r²SCAN+rVV10, with Löwdin's projections of the states", "program": "our DFT code", "known_error": "In our tests on 61 crystals, our DFT code and VASP agreed within 0.05 eV on a centre and 1 point on a share nine times in ten, but another choice of orbitals often changes a share by 10 to 60% of itself, and typically moves a centre by 0.1 eV, or by 0.3 for an early metal's d and 0.7 for a metal's p."}, "notes": ["Our DFT code projects the states on free atoms' orbitals, made orthogonal by Löwdin's method, and our own script averages over energy, so counts and shares are approximate.", "A shell's centre is the mean energy of the middle 80% of its filled states, over all its element's atoms, and its marks are the means around their 10% and 90% points. Its count includes its share of the bonds, so a formally empty shell has one too.", "In our tests against measurement (in arXiv:1505.05245 and arXiv:2007.11150), r²SCAN put the d states of Zn and Cd 1.6 to 3.2 eV too high.", "Energies are from the valence-band top, and states are counted down to −17 eV. A shell may have gaps between its marks, so its centre is a mean and needn't be a level. Weight in a distant band can pull a mark far out, and the centre too.", "The shares of the highest filled and the lowest empty state are means over any states that are degenerate with them. Those within 0.3 eV can differ, since a flatter band nearby can outweigh that state.", "The remaining notes are on the crystal's structure and ground state.", "The gap of a halide in r²SCAN+rVV10 is typically 25 to 35% too narrow, by our tests."], "caution": "Some of these results are doubtful; see the notes after them.", "structure": {"cell": {"a": 7.083, "c": 8.687}, "sites": [["K", "1a", 0, 0, 0], ["K", "2d", "1/3", "2/3", 0.3343], ["Mg", "2d", "1/3", "2/3", 0.84], ["Cd", "1b", 0, 0, 0.5], ["Cl", "3e", 0.5, 0, 0], ["Cl", "6i", 0.1706, 0.8294, 0.673]], "relaxed_in": "r²SCAN+rVV10", "starting_structure": "a calculated one from the Alexandria database"}, "values": {"filled_shells": {"K 3p": {"electrons_per_atom": 6.0, "centre_eV": -11.67, "lower_mark_eV": -11.7, "upper_mark_eV": -11.6}, "Cd 4d": {"electrons_per_atom": 10.0, "centre_eV": -6.65, "lower_mark_eV": -6.8, "upper_mark_eV": -5.9}, "Cl 3p": {"electrons_per_atom": 5.8, "centre_eV": -1.37, "lower_mark_eV": -3.1, "upper_mark_eV": -0.3}}, "shares_within_0.3_eV_of_the_valence_band_top_percent": {"Cl 3p": 99}, "shares_within_0.3_eV_of_the_conduction_band_bottom_percent": {"Cl 3p": 8, "the rest": 92}, "shares_of_the_highest_filled_state_percent": {"Cl 3p": 100}, "shares_of_the_lowest_empty_state_percent": {"Cl 3p": 4, "the rest": 96}}, "ground_state": {"method": "r²SCAN+rVV10", "program": "our DFT code", "energy_above_hull_meV_per_atom": 40, "magnetic_order": "none"}, "notes_on_the_results": {"notes": ["The highest energy at which K 3p holds most of the states is −11.60 eV, and the next band begins 4.70 eV above that.", "The rest of the states lies in shells that aren't named, such as most elements' outer s, or in no orbital, as between the atoms. At the conduction-band bottom it is so large that the named shells are a poor description. Most metals' empty p shells aren't projected on, so their neighbours' counts and shares take in part of that weight."]}, "run_times": {"this_property": ["Our DFT code, r²SCAN+rVV10 single point with density of states (15 atoms, 48 k-points, 567-point k-mesh for the density of states): 21 s on 16 vCPUs (Intel Xeon)."]}}